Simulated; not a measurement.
{"formula": "CoRh3Ir12", "space_group": "P4/mmm", "property": "Mössbauer parameters", "of": {"nucleus": "193Ir"}, "method": {"name": "r²SCAN", "program": "our DFT code", "known_error": "In our tests its isomer shifts missed 7 measured ones by 0.12 mm/s on average, of a range of 2.5, but none was in an alloy."}, "notes": ["The parameters are for atoms at rest. They are calculated with harder PAW data than usual. Velocities are for the γ ray of 73 keV. The splitting has the sign of eQVzz, for the ground level's tabulated quadrupole moment Q of +751 mb (Stone, IAEA, INDC(NDS)-0833, 2021). A site's number counts its element's sites in the structure's order.", "The hyperfine field rests on the calculated magnetic order, leaves out its orbital and dipolar parts, which can be as large, and isn't given as a value. It has hardly been tested at this nucleus, and may be several times off.", "The isomer shift is against Ir metal, from the density at the nucleus by a straight line that is fitted to the measured shifts of 7 sites. So few sites make the known error itself unsure, and five of them are complex ions, which we calculated in salts of our own choice. We have compared this nucleus's splitting with measurement in only one oxide, where they agreed.", "Spin–orbit coupling is left out, which can move the gradients at and beside Ir. In our tests it moved some heavy elements' by next to nothing, and Bi's in Bi₂Se₃ by over half.", "The gradients are those of the magnetic state, whose order, uneven filling of the orbitals or slight distortion can give a site a gradient or an asymmetry that the structure's symmetry forbids.", "In our repeats, our DFT code's and VASP's largest splittings of this nucleus differed by over a quarter in 8 of 34 crystals.", "A range runs over a site's atoms, which the magnetic state makes differ.", "The line was fitted to shifts from −2.26 to +0.26 mm/s, so one outside that range may be further off.", "The remaining notes are on the crystal's structure and ground state.", "r²SCAN puts the magnetic metals Cr, Fe and Co too low in energy beside many of their compounds, so one that has been made can seem unstable, most of all where that element is among its competing phases.", "r²SCAN can give a metal moments that are too large, or that the real one lacks, and can choose the wrong order."], "caution": "Some of these results are doubtful; see the notes after them.", "values": {"sites": {"Ir1": {"isomer_shift_mm_per_s": 0.36, "contact_hyperfine_field_T": null}, "Ir2": {"isomer_shift_mm_per_s": 0.25, "contact_hyperfine_field_T": null}, "Ir3": {"isomer_shift_mm_per_s": 0.26, "contact_hyperfine_field_T": null}, "Ir4": {"isomer_shift_mm_per_s": {"from": 0.28, "to": 0.29}, "contact_hyperfine_field_T": null}, "Ir5": {"isomer_shift_mm_per_s": 0.27, "contact_hyperfine_field_T": null}}, "mean_isomer_shift_mm_per_s": 0.28}, "structure": {"cell": {"a": 3.822, "c": 15.27}, "sites": [["Co", "1a", 0, 0, 0], ["Rh", "1b", 0, 0, 0.5], ["Rh", "2g", 0, 0, 0.2485], ["Ir", "1c", 0.5, 0.5, 0], ["Ir", "1d", 0.5, 0.5, 0.5], ["Ir", "2h", 0.5, 0.5, 0.2488], ["Ir", "4i", 0, 0.5, 0.1228], ["Ir", "4i", 0, 0.5, 0.374]], "relaxed_in": "r²SCAN", "starting_structure": "a calculated one from the Alexandria database"}, "ground_state": {"method": "r²SCAN", "program": "our DFT code", "energy_above_hull_meV_per_atom": 19, "magnetic_order": "antiferromagnetic"}, "notes_on_the_results": {"notes": ["At Ir1 the calculation gives a contact hyperfine field of zero.", "At Ir2, a coarser mesh of k-points changes the quadrupole splitting by 0.07 mm/s.", "At Ir2 the calculation gives a contact hyperfine field of zero.", "At Ir3, a coarser mesh of k-points changes the quadrupole splitting by 0.07 mm/s.", "At Ir3 the calculation gives a contact hyperfine field of zero.", "At Ir4 the calculation gives a contact hyperfine field of size 0.0 to 7.4 T.", "At Ir5, a coarser mesh of k-points changes the quadrupole splitting by 0.04 mm/s.", "At Ir5 the calculation gives a contact hyperfine field of size 0.0 to 0.6 T.", "By Löwdin's projections, Ir1's d orbitals hold 7.91 electrons, and dxy + dx²−y² − (dxz + dyz)/2 − dz² is +0.07, with z along the axis of Vzz; Ir4's d orbitals hold 7.89 electrons, and dxy + dx²−y² − (dxz + dyz)/2 − dz² is +0.05, with z along the axis of Vzz; Ir5's d orbitals hold 7.85 electrons, and dxy + dx²−y² − (dxz + dyz)/2 − dz² is +0.02, with z along the axis of Vzz. These counts move charge from anions to cations, so they compare only between sites with like neighbours, and to about 0.03 electron. A positive imbalance makes Vzz more positive, but uneven p orbitals, which aren't counted, often outweigh it."]}, "run_times": {"this_property": ["Our DFT code, r²SCAN single point with electric field gradients (32 atoms, 252 k-points, spin-polarised, 800 eV cutoff): 9.9 min on 32 vCPUs (Intel Xeon).", "Our DFT code, r²SCAN single point with electric field gradients (32 atoms, 112 k-points, spin-polarised, 800 eV cutoff): 8.3 min on 16 vCPUs (Intel Xeon).", "Our DFT code, r²SCAN single point (32 atoms, 360 k-points, spin-polarised): 6.5 min on 16 vCPUs (Intel Xeon).", "Together these used 9.3 vCPU-hours."]}}